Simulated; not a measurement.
{"formula": "Ba8AgGe2", "space_group": "C2/m", "property": "relaxed structure and formation energy", "method": {"name": "r²SCAN", "program": "dft", "known_error": "On alloys and other crystals with few anions or none in our tests, it missed measured formation enthalpies by 0.05 eV per atom and volumes by 1.5% on average. Its competing phases and elements may have used any of our builds. Put on one zero, their energies agreed within 0.13 meV per atom in nine of ten, but about one magnetic run in fifty ended in another state."}, "notes": ["A learned potential took the relaxation's first steps, and DFT finished it. No distortion of lower symmetry was looked for, except any that an order of spins or orbitals brings, so the crystal may be unstable against one.", "The hull is built from a list of measured and predicted phases of these elements, in the same method. Most of those were relaxed by a learned potential and then loosely by DFT, which in a few left the potential's cell as it was.", "In our tests the cohesive energies of 22 transition metals missed by 0.4 eV per atom on average, and a compound carries its elements' errors in proportion.", "The states at the Fermi level are averaged over about 0.1 eV.", "A label such as Ba1 counts that element's sites, in the structure's order.", "The formation energy is relative to bcc Ba, fcc Ag and diamond Ge.", "Our list of phases has no other structure of this formula, so none was compared.", "r²SCAN can give a metal moments that are too large, or that the real one lacks, and can choose the wrong order."], "caution": "Some of these results are doubtful; see the notes after them.", "structure": {"cell": {"a": 23.054, "b": 5.445, "c": 7.95, "beta": 103.91}, "sites": [["Ba", "4i", 0.0926, 0, 0.4483], ["Ba", "4i", 0.1748, 0, 0.9797], ["Ba", "4i", 0.2858, 0, 0.6577], ["Ba", "4i", 0.4521, 0, 0.1873], ["Ag", "2a", 0, 0, 0], ["Ge", "4i", 0.3135, 0, 0.2695]], "relaxed_in": "r²SCAN", "before_relaxation": {"source": "a calculated one from the Alexandria database", "space_group": "C2/m", "cell": {"a": 22.021, "b": 5.571, "c": 8.096, "beta": 102.98}, "sites": [["Ba", "4i", 0.0921, 0, 0.4409], ["Ba", "4i", 0.1694, 0, 0.9671], ["Ba", "4i", 0.2892, 0, 0.6684], ["Ba", "4i", 0.4563, 0, 0.202], ["Ag", "2a", 0, 0, 0], ["Ge", "4i", 0.3069, 0, 0.2723]]}}, "values": {"formation_energy_eV_per_atom": -0.346, "energy_above_hull_meV_per_atom": 51, "cohesive_energy_eV_per_atom": 2.79, "band_gap_eV": 0.0, "states_at_fermi_level_per_eV_per_atom": 0.49, "unenhanced_sommerfeld_coefficient_mJ_per_K2_per_mol_of_atoms": 1.15, "density_g_per_cm3": 4.63, "volume_Å3_per_atom": 44.03, "magnetic_order": "ferromagnetic", "kind_of_order_is_decided_in_this_method": false, "net_moment_μB_per_formula_unit": 1.49, "dimensions_of_bonding": 3, "is_polar": false, "nearest_neighbours_Å": {"Ba–Ge": 3.3, "Ba–Ag": 3.41}, "neighbours": {"Ba1": "1 Ag at 3.69 Å, 2 Ge at 3.85 Å and 10 Ba at 4.14 to 4.57 Å", "Ba2": "3 Ge (2 at 3.42 and 1 at 3.46 Å), 9 Ba at 3.91 to 4.57 Å and 1 Ag at 4.07 Å", "Ba3": "3 Ge (1 at 3.30 and 2 at 3.69 Å) and 8 Ba at 3.80 to 4.36 Å", "Ba4": "2 Ag at 3.41 Å, 1 Ge at 3.41 Å and 7 Ba at 3.98 to 4.36 Å", "Ag": "8 Ba (4 at 3.41, 2 at 3.69 and 2 at 4.07 Å) [distorted cube]", "Ge": "9 Ba at 3.30 to 3.85 Å"}, "lowest_mixture_of_other_formulas": [{"formula": "Ba2Ge", "space_group": "Pnma", "share_of_atoms": 0.545, "formation_energy_eV_per_atom": -0.64, "structure_is_from": "the Materials Project"}, {"formula": "Ba", "share_of_atoms": 0.273}, {"formula": "BaAg", "space_group": "Pnma", "share_of_atoms": 0.182, "formation_energy_eV_per_atom": -0.267, "structure_is_from": "the Materials Project"}], "energy_above_that_mixture_meV_per_atom": 51}, "notes_on_the_results": {"notes": ["The magnetic order is undecided, since a rougher run with opposed spins, which are slight within the atomic spheres, ended near or below parallel spins and wasn't followed up."]}, "run_times": {"relaxation_and_ground_state": ["The learned potential PET-MAD, first guess at the structure, which DFT may not use (11 atoms): 12 s on 4 vCPUs (AMD EPYC).", "r²SCAN single point, 2 runs (11 atoms): 18 s (80 k-points, light settings) and 43 s (20 k-points, spin-polarised) on 4 vCPUs (AMD EPYC).", "r²SCAN single point, 8 runs (spin-polarised, light settings): from 13 s (11 atoms, 80 k-points) to 64 s (22 atoms, 40 k-points) on 16 vCPUs (AMD EPYC), summing to 4.5 min.", "r²SCAN relaxation, 4 runs (11 atoms): from 14 s (200 k-points, 2 steps) to 3.1 min (100 k-points, spin-polarised, 14 steps) on 16 vCPUs, summing to 5.3 min.", "r²SCAN single point with band energies (11 atoms, 200 k-points, bands at 156 k-points, spin-polarised): 68 s on 16 vCPUs (AMD EPYC).", "Together these used 3.0 vCPU-hours."]}}